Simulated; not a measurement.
{"conductor": "IrAl (CsCl type)", "boundary": "Σ75 (7-51)[11-2] symmetric tilt boundary", "disorientation_deg": 23.1, "series": ["The resistance of grain boundaries in IrAl (CsCl type): symmetric tilt about [11-2]", "The resistance of the Σ75 (7-51)[11-2] symmetric tilt boundary in cubic conductors"], "method": "Landauer transmission at zero bias between two semi-infinite perfect crystals, from plane-wave PAW DFT in our DFT code, in r²SCAN, PBEsol, LAK (the meta-GGA of Lebeda, Aschebrock and Kümmel) and PBEsol+SOC (with spin–orbit coupling), all on one structure. The junction's potential comes from a slab of 278 atoms, with about 15 Å or more of each crystal, k-points that span 57 Å or more, Fermi–Dirac occupations at 300 K and no search for lower electronic states. Each crystal's potential comes from a bulk run of its own. The plane waves fade out smoothly around 570 eV in r²SCAN, 330 eV in PBEsol, 570 eV in LAK and 330 eV in PBEsol+SOC. The conductance per area, G, is averaged over the electrons' energies at 300 K, with the atoms at rest, and is summed over 1,101 inequivalent k-points in r²SCAN, which the program refined. With G₁ and G₂ the perfect crystals' ballistic conductances, the specific resistance is 1/G − (1/G₁ + 1/G₂)/2, a formula that takes the arriving electrons' directions to be randomised. 1 fΩ m² is 10⁻¹⁵ Ω m². In r²SCAN, PBEsol, LAK and PBEsol+SOC we left out the program's second self-consistent run, at 300 K and on refined k-points.", "structure_found_by": "The clean boundary is flat, ordered and at 0 K. 1,169 trials on interatomic potentials, ranked by the learned potential PET-MAD, proposed its forms, at the crystal's own composition. r²SCAN relaxed the best in a periodic bicrystal, whose boundaries are about 13 Å apart, and this is the lowest that ended soundly, or the simplest that ties with it. It was then set between two perfect crystals at r²SCAN's lattice, which were held at the offset of that bicrystal's grains, and r²SCAN relaxed the 18 Å between them again, in a slab with about 7 Å or more of each.", "tests": "On 15 ordered grain boundaries in 11 conductors, 25 Å of each crystal in the slab changed the resistance by at most 0.5%. Relaxing a region about 10 Å thicker around each of those boundaries changed its resistance by at most 2%. As a second code, SIESTA with TBtrans repeated 200 of our smaller ordered boundaries in PBEsol, on the same structures and by the same formula. Of those, 95 had a guest, and 183 were drawn at random. It gave no result on 2 more. Our DFT code's whole resistance differed from SIESTA's by a median 1.3%, and by at most 20%.", "lab_check": "We found no usable measurement of the resistance of a boundary or fault in such a compound. On elemental metals' clean boundaries this method missed its lab check, as in earlier studies, since real polycrystals resisted up to several times as much.", "doubts": ["Some of these results are doubtful; see the notes after them."], "results": {"r²SCAN": {"specific_resistance_fOhm_m2": 7.16, "conductance_per_fOhm_m2": 0.09631, "perfect_crystal's_ballistic_conductance_per_fOhm_m2": 0.31, "percent_of_channels_reflected": 69.0, "program's_estimate_of_the_k_sum's_error_in_the_conductance_percent": 0.8}, "PBEsol": {"specific_resistance_fOhm_m2": 6.46, "conductance_per_fOhm_m2": 0.1051, "perfect_crystal's_ballistic_conductance_per_fOhm_m2": 0.326, "percent_of_channels_reflected": 67.8, "program's_estimate_of_the_k_sum's_error_in_the_conductance_percent": 0.8}, "LAK": {"specific_resistance_fOhm_m2": 8.78, "conductance_per_fOhm_m2": 0.08119, "perfect_crystal's_ballistic_conductance_per_fOhm_m2": 0.283, "percent_of_channels_reflected": 71.3, "program's_estimate_of_the_k_sum's_error_in_the_conductance_percent": 0.8}, "PBEsol+SOC": {"specific_resistance_fOhm_m2": 7.6, "conductance_per_fOhm_m2": 0.09218, "perfect_crystal's_ballistic_conductance_per_fOhm_m2": 0.308, "percent_of_channels_reflected": 70.0, "program's_estimate_of_the_k_sum's_error_in_the_conductance_percent": 0.9}}, "range_across_methods_as_percent_of_their_mean": 31.0, "resistivity_that_one_such_boundary_across_a_line_every_10_nm_would_add_uOhm_cm": {"r²SCAN": 71.6, "PBEsol": 64.6, "LAK": 87.8, "PBEsol+SOC": 76.0}, "copper_calculated_likewise": {"boundary": "Σ5 (210)[001] symmetric tilt boundary", "specific_resistance_fOhm_m2": {"r²SCAN": 0.142, "PBEsol": 0.14, "LAK": 0.146}, "this_boundary's_over_that": {"r²SCAN": 50, "PBEsol": 46, "LAK": 60}}, "the_boundary": {"about": "In r²SCAN, for the clean boundary in the periodic bicrystal. A bond joins unlike atoms within 3.24 Å. An atom is disturbed if its neighbours lie, as a root mean square, over a tenth of the shortest bond from their places in either grain.", "lattice_constants_A": [2.994, 2.994, 2.994], "energy_J_m2": 1.594, "excess_volume_A3_per_A2": 0.48, "repeat's_area_A2": 77.6, "the_boundary's_plane_is": "no mirror or glide plane", "disturbed_atoms_per_nm2": 34.8, "net_bonds_missing_per_nm2": 14.2, "shortest_distances_A": {"bicrystal": {"Al–Al": 2.72, "Al–Ir": 2.36, "Ir–Ir": 2.5}, "bulk": {"Al–Al": 2.99, "Al–Ir": 2.59, "Ir–Ir": 2.99}}}, "its_electrons": {"method": "r²SCAN", "percent_reflected_at_0.15_eV_below_the_Fermi_level_at_it_and_0.15_eV_above": [64, 69, 70], "least_and_most_Bader_charge_e": {"between_the_crystals": {"Al": [2.01, 2.33], "Ir": [-2.89, -1.91]}, "in_the_lower_crystal": {"Ir": -2.33, "Al": 2.33}}}, "structure": {"repeat_in_the_plane_A": [[7.3328, 0.0, 0.0], [3.6664, 10.584, 0.0]], "lower_crystal": {"fills_the_heights_below_A": 3.394, "vectors_A": [[7.3328, 0.0, 0.0], [3.6664, 10.584, 0.0], [-2.4443, 1.6934, 0.3457]], "atoms_A": [["Ir", 2.448, -1.753, 5.727], ["Al", 2.448, 0.787, 6.246]]}, "atoms_between_A": [["Al", 7.344, 8.406, 3.478], ["Ir", 9.792, 9.254, 3.662], ["Al", 4.906, 10.094, 3.819], ["Ir", 3.678, 0.36, 3.993], ["Al", 6.125, 1.209, 4.161], ["Ir", 1.234, 2.059, 4.332], ["Al", 3.681, 2.91, 4.502], ["Ir", 6.119, 3.764, 4.681], ["Al", 8.562, 4.616, 4.858], ["Ir", 3.679, 5.459, 5.039], ["Al", 6.117, 6.311, 5.227], ["Ir", 8.572, 7.146, 5.391], ["Al", 3.686, 7.987, 5.582], ["Ir", 6.129, 8.827, 5.723], ["Al", 8.584, 9.667, 5.909], ["Ir", 3.697, 10.522, 6.051], ["Al", 2.469, 0.782, 6.239], ["Ir", 4.903, 1.64, 6.375], ["Al", 7.357, 2.491, 6.555], ["Ir", 2.457, 3.346, 6.715], ["Al", 4.893, 4.21, 6.946], ["Ir", 7.346, 5.048, 7.087], ["Al", 2.456, 5.908, 7.328], ["Ir", 4.918, 6.741, 7.485], ["Al", 7.363, 7.566, 7.715], ["Ir", 9.817, 8.418, 7.824], ["Al", 4.932, 9.229, 8.027], ["Ir", 7.358, 10.089, 8.1], ["Al", 6.17, 0.348, 8.263], ["Ir", 1.245, 1.221, 8.432], ["Al", 3.671, 2.105, 8.617], ["Ir", 6.148, 2.917, 8.719], ["Al", 8.592, 3.803, 8.954], ["Ir", 3.685, 4.649, 9.139], ["Al", 6.112, 5.514, 9.424], ["Ir", 8.6, 6.316, 9.543], ["Al", 3.675, 7.098, 9.987], ["Ir", 6.143, 8.005, 9.984], ["Al", 8.608, 8.762, 10.179], ["Ir", 3.693, 9.663, 10.213], ["Al", 6.175, 10.531, 10.305], ["Ir", 4.963, 0.807, 10.376], ["Al", 7.314, 1.767, 10.738], ["Ir", 2.446, 2.591, 10.786], ["Al", 4.949, 3.372, 10.917], ["Ir", 7.389, 4.23, 11.084], ["Ir", 4.989, 5.739, 11.723], ["Al", 2.468, 4.899, 12.122], ["Ir", 9.792, 7.561, 12.31], ["Ir", 7.424, 9.383, 12.367], ["Al", 4.939, 8.443, 12.371], ["Ir", 1.29, 0.491, 12.37], ["Al", 3.754, 1.32, 12.378], ["Al", 9.845, 10.328, 12.381], ["Al", 7.268, 6.772, 12.647], ["Ir", 7.345, 4.36, 13.586], ["Al", 4.838, 3.84, 13.651], ["Ir", 2.466, 2.736, 13.856], ["Al", 7.289, 1.873, 13.929], ["Ir", 4.985, 0.891, 14.352], ["Al", 2.518, 0.059, 14.449], ["Ir", 3.709, 9.719, 14.538], ["Al", 8.625, 8.882, 14.585], ["Al", 3.734, 7.067, 14.557], ["Ir", 6.129, 8.112, 14.78], ["Ir", 8.594, 6.446, 15.153], ["Al", 6.095, 5.642, 15.301], ["Ir", 3.691, 4.774, 15.636], ["Al", 8.591, 3.925, 15.72], ["Ir", 6.13, 3.048, 15.944], ["Al", 3.667, 2.242, 16.064], ["Ir", 1.238, 1.353, 16.269], ["Al", 6.177, 0.47, 16.46], ["Ir", 7.361, 10.241, 16.652], ["Al", 4.93, 9.354, 16.723], ["Ir", 9.811, 8.535, 16.918], ["Al", 7.366, 7.696, 17.011], ["Ir", 4.916, 6.864, 17.26], ["Al", 2.447, 6.031, 17.402], ["Ir", 7.344, 5.169, 17.624], ["Al", 4.892, 4.318, 17.781], ["Ir", 2.433, 3.454, 18.017], ["Al", 7.338, 2.623, 18.135], ["Ir", 4.905, 1.775, 18.343], ["Al", 2.461, 0.918, 18.481], ["Ir", 7.36, 0.066, 18.677], ["Al", 8.587, 9.79, 18.814], ["Ir", 6.127, 8.955, 19.011], ["Al", 3.681, 8.108, 19.142], ["Ir", 8.565, 7.266, 19.338], ["Al", 6.112, 6.432, 19.485], ["Ir", 3.673, 5.579, 19.69], ["Al", 8.557, 4.733, 19.859], ["Ir", 6.115, 3.89, 20.045], ["Al", 3.669, 3.032, 20.213], ["Ir", 1.22, 2.178, 20.401], ["Al", 6.118, 1.337, 20.555], ["Ir", 3.676, 0.485, 20.732], ["Al", 4.901, 10.218, 20.904], ["Ir", 9.785, 9.376, 21.07], ["Al", 7.338, 8.529, 21.242], ["Ir", 4.889, 7.68, 21.416], ["Al", 2.444, 6.838, 21.588], ["Ir", 7.334, 5.995, 21.752]], "upper_crystal": {"fills_the_heights_above_A": 21.849, "vectors_A": [[-7.3328, 0.0, 0.0], [-3.6664, -10.584, 0.0], [2.4443, -1.6934, 0.3457]], "atoms_A": [["Ir", 8.551, 12.337, 18.306], ["Al", 8.551, 9.797, 18.825]]}}, "notes_on_the_results": {"doubts": ["In r²SCAN, PBEsol, LAK and PBEsol+SOC: a crystal's potential in the slab strays from its bulk's by over 0.15 eV somewhere, so the slab may be too short.", "In the transmission's longer slab r²SCAN leaves a force of 0.25 eV/Å on a relaxed atom."]}, "run_times": ["r²SCAN relaxation between two leads, in our DFT code (185 atoms): 296 s on 32 vCPUs (AMD EPYC).", "r²SCAN transmission in our DFT code, in which at least one calculation stopped for want of memory: 703 s on 32 vCPUs (AMD EPYC).", "r²SCAN transmission in our DFT code (278 atoms): 1,222 s on one H100.", "PBEsol transmission in our DFT code (278 atoms): 21,960 s on 32 vCPUs (Intel Xeon).", "LAK transmission in our DFT code, in which at least one calculation stopped for want of memory: 2,924 s on 32 vCPUs (Intel Xeon).", "LAK transmission in our DFT code (278 atoms): 1,764 s on one H100.", "PBEsol+SOC transmission in our DFT code (278 atoms): 4,735 s on one H100."]}